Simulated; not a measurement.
{"formula": "VCoSb", "space_group": "F-43m", "property": "plasma frequency and Fermi velocity", "method": {"name": "r²SCAN", "program": "The DFT code and BoltzTraP2 26.3.1", "known_error": "In our tests on 28 metals, its plasma frequencies missed the measured ones by 13% in the median and were mostly too high, most of all in the magnets Fe and FeSn, at 1.7 and 2.6 times the measured."}, "notes": ["BoltzTraP2 interpolated the bands from 897 irreducible k-points. The sums over the Fermi surface are at 300 K, without spin–orbit coupling. The plasma frequency is Drude's, unscreened. All electrons are taken to have one mean free path λ, which isn't calculated. Correlations that make electrons heavier are left out.", "These are the figures of the magnetic order that is given, and can change much with that order.", "The remaining notes are on the crystal's structure and ground state.", "r²SCAN puts the magnetic metals Cr, Fe and Co too low in energy beside many of their compounds, so one that has been made can seem unstable, most of all where that element is among its competing phases.", "r²SCAN can give a metal moments that are too large, or that the real one lacks, and can choose the wrong order.", "r²SCAN's large moments on V made several metals' volumes over 5% too large in our tests."], "values": {"plasma_frequency_eV": 1.9, "rms_fermi_velocity_1e5_m_per_s": 1.5, "resistivity_times_mean_free_path_1e-16_ohm_m2": 22.5, "spin_polarisation_of_current_percent": 100}, "structure": {"cell": {"a": 5.812}, "sites": [["V", "4a", 0, 0, 0], ["Co", "4c", 0.25, 0.25, 0.25], ["Sb", "4b", 0.5, 0.5, 0.5]], "relaxed_in": "r²SCAN", "starting_structure": "a calculated one from the Materials Project"}, "ground_state": {"method": "r²SCAN", "program": "dft", "energy_above_hull_meV_per_atom": 53, "magnetic_order": "ferrimagnetic"}, "notes_on_the_results": {"notes": ["The mean plasma frequency is 1.90 eV for the majority spin and 0.00 eV for the minority spin, which add in squares. In these sums the two spins have 1.00 and 0.00 states per eV and atom. With one relaxation time, the current's spin polarisation is 100%, in favour of the majority spin."]}, "run_times": {"this_property": ["r²SCAN single point with band energies, 6 runs (3 atoms, 16×16×16 k-mesh, spin-polarised): from 29 s (bands at 145 k-points) to 67 s (bands at 56 k-points) on 4 vCPUs (AMD EPYC), summing to 5.2 min.", "r²SCAN single point with band energies (3 atoms, 16×16×16 k-mesh, bands at 897 k-points, spin-polarised): 22 s on 16 vCPUs (AMD EPYC).", "BoltzTraP2, band interpolation and Boltzmann transport, 4 runs (3 atoms, 9 bands): from 4 s (56 irreducible k-points) to 20 s (897 irreducible k-points) on 4 vCPUs, summing to 36 s.", "Together these used 29 vCPU-minutes."]}}